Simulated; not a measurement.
{"formula": "AgRhO2", "space_group": "R-3m", "property": "core-level shift in X-ray photoemission", "of": {"line": "O 1s", "reference": "IrO₂, in space group 136"}, "method": {"name": "r²SCAN without spin–orbit coupling, with a core electron taken out of one atom in a supercell of 64 atoms, and the valence electrons relaxed (ΔSCF). Our own script subtracts the reference crystal's result", "program": "VASP 6.6.1, with our DFT code and pydefect 0.10.1 for a charged supercell's images", "known_error": "In our tests on 16 lines of oxides with a gap, 11 shifts were 0.4 to 1.5 eV above the measured ones, by 1.1 on average, and the others, which were Ti's and those of the narrow-gap Bi₂O₂Se, were up to 0.8 below them."}, "notes": ["The hole leaves the supercell charged. The screening part includes a correction of +0.21 eV for its periodic images, with the electrons' permittivity of 10.2 to 10.5 that our DFT code gives in r²SCAN.", "Counted from the valence band's top, as the known error's measurements of such crystals are too, a shift tells as much of that top as of the atom's charge. Counted from the Fermi level, as most spectra are, the line would lie higher by up to that top's real distance from the conduction band. The top is r²SCAN's, whose error differs between kinds of state, so a small shift between two crystals with unlike tops may be the functional's.", "A positive shift is a higher binding energy than the reference's. The initial-state part is from the level's depth in the ground state, and the screening part is positive where the hole is screened less well than in the reference. Satellites, vibrations and surfaces are left out.", "The level's depth is from the crystal's own cell, and the screening part from two runs of the supercell with the same settings, with the hole and without. There the hole's atom is a species of its own, and the others may have softer PAW files.", "The reference was calculated at its measured structure.", "The remaining notes are on the crystal's structure and ground state.", "r²SCAN puts Cu's and Ag's filled d levels too high, so such a compound's gap is typically 0.8 to 1.5 eV too narrow, and can close."], "values": {"binding_energy_from_the_valence_band_top_eV": 529.79, "binding_energy_shift_eV": -0.21, "initial_state_part_eV": -0.51, "screening_part_eV": 0.3, "counted_from": "the valence band's top", "reference_counted_from": "the Fermi level"}, "structure": {"cell": {"a": 3.075, "c": 18.684}, "sites": [["Ag", "3a", 0, 0, 0], ["Rh", "3b", 0, 0, 0.5], ["O", "6c", 0, 0, 0.1126]], "relaxed_in": "r²SCAN", "starting_structure": "a calculated one from the Materials Project"}, "ground_state": {"method": "r²SCAN", "program": "our DFT code", "energy_above_hull_meV_per_atom": 0, "magnetic_order": "none"}, "run_times": {"this_property": ["Our DFT code, r²SCAN DFPT permittivity and Born charges with their ground state (4 atoms, 722 k-points, further k-points of its own for the field's response): 32 s on 4 vCPUs (AMD EPYC).", "pydefect, image-charge correction: 2 s on 4 vCPUs (AMD EPYC).", "Its runs, timed or not, include those on its reference."]}}